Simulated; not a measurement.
{"series": "Ions by the loss of Me from MMe5, in the gas", "what_changes": "the central atom, M", "about": "These values are gathered from the members' own records, and the series may have further members that aren't given here. A pair of members is compared in the methods that have both. The methods disagree on it if two put it in opposite orders, each by more than any stated margin, and it's otherwise too close to tell if one is within that margin. Signs are counted likewise. A percentage is null where the mean size is within the margin. Agreement between methods doesn't show that they're right.", "quantities": [{"quantity": "the threshold at 0 K of dissociative attachment, with the electron on what is lost, in eV", "methods_and_checks": ["A threshold is the least energy that an electron has to bring for the parts at rest, with no barrier or resonance calculated, and a negative one means that the step gives out energy. Single points in PySCF, in a triple-zeta basis with diffuse functions (quadruple zeta for CCSD(T)), on ωB97X-D3(BJ) structures, with a shared spin–orbit shift and, unless the value is vertical, zero-point energy. A member may never have been made. Each ion has the lowest form that any start reached. Other isomers weren't searched for, and may lie lower. Thresholds of attachment aren't checked against measurements."], "members": [{"member": "e⁻ + NbMe5 → NbMe4 + CH3⁻", "ωB97M-V": 1.8, "PBE0-D3(BJ)": 1.92, "r²SCAN-D4": 1.97, "B2GP-PLYP-D3(BJ)": 2.0, "CCSD(T)": 1.95}, {"member": "e⁻ + TaMe5 → TaMe4 + CH3⁻", "note": "TaMe4 keeps 1 imaginary mode, of up to 132i cm⁻¹, which pushing the atoms that way didn't remove.", "ωB97M-V": 2.3, "PBE0-D3(BJ)": 2.39, "r²SCAN-D4": 2.38, "B2GP-PLYP-D3(BJ)": 2.45, "CCSD(T)": 2.36}, {"member": "e⁻ + MoMe5 → MoMe4 + CH3⁻", "ωB97M-V": 1.17, "PBE0-D3(BJ)": 1.27, "r²SCAN-D4": 1.27, "B2GP-PLYP-D3(BJ)": 1.39, "CCSD(T)": 1.34}, {"member": "e⁻ + WMe5 → WMe4 + CH3⁻", "ωB97M-V": 1.64, "PBE0-D3(BJ)": 1.74, "r²SCAN-D4": 1.7, "B2GP-PLYP-D3(BJ)": 1.82, "CCSD(T)": 1.74}], "agreement": {"margin": 0.05, "all methods": {"on_each_member's_sign": {"agree": 4, "disagree": 0}, "on_each_pair's_order": {"agree": 6, "disagree": 0}}, "PBE0-D3(BJ) against ωB97M-V": {"on_each_member's_sign": {"agree": 4, "disagree": 0}, "on_each_pair's_order": {"agree": 6, "disagree": 0}, "mean_difference": 0.103, "mean_absolute_difference_as_percent_of_the_mean_size": 5.9, "mean_absolute_difference_in_changes_between_members_as_percent_of_their_mean_size": 2.5}, "r²SCAN-D4 against ωB97M-V": {"on_each_member's_sign": {"agree": 4, "disagree": 0}, "on_each_pair's_order": {"agree": 6, "disagree": 0}, "mean_difference": 0.103, "mean_absolute_difference_as_percent_of_the_mean_size": 5.9, "mean_absolute_difference_in_changes_between_members_as_percent_of_their_mean_size": 9.9}, "B2GP-PLYP-D3(BJ) against ωB97M-V": {"on_each_member's_sign": {"agree": 4, "disagree": 0}, "on_each_pair's_order": {"agree": 6, "disagree": 0}, "mean_difference": 0.188, "mean_absolute_difference_as_percent_of_the_mean_size": 10.9, "mean_absolute_difference_in_changes_between_members_as_percent_of_their_mean_size": 6.5}, "CCSD(T) against ωB97M-V": {"on_each_member's_sign": {"agree": 4, "disagree": 0}, "on_each_pair's_order": {"agree": 6, "disagree": 0}, "mean_difference": 0.12, "mean_absolute_difference_as_percent_of_the_mean_size": 6.9, "mean_absolute_difference_in_changes_between_members_as_percent_of_their_mean_size": 10.7}}}, {"quantity": "the threshold at 0 K of dissociative ionisation, in eV", "methods_and_checks": ["A threshold is the least energy that an electron has to bring for the parts at rest, with no barrier or resonance calculated, and a negative one means that the step gives out energy. Single points in PySCF, in a triple-zeta basis with diffuse functions (quadruple zeta for CCSD(T)), on ωB97X-D3(BJ) structures, with a shared spin–orbit shift and, unless the value is vertical, zero-point energy. A member may never have been made. Each ion has the lowest form that any start reached. Other isomers weren't searched for, and may lie lower. The check that follows covers only the members that are marked as within it. On 16 measured thresholds of dissociative ionisation (of halomethanes, three hydrides and three carbonyls), ωB97M-V is off by a mean of 0.25 eV (2.1%), which passes the limit of 3% that was set beforehand, as do its trends."], "members": [{"member": "e⁻ + NbMe5 → NbMe4⁺ + CH3 + 2 e⁻", "ωB97M-V": 8.08, "PBE0-D3(BJ)": 7.95, "r²SCAN-D4": 7.83, "B2GP-PLYP-D3(BJ)": 8.04, "CCSD(T)": 8.2}, {"member": "e⁻ + TaMe5 → TaMe4⁺ + CH3 + 2 e⁻", "ωB97M-V": 8.06, "PBE0-D3(BJ)": 7.91, "r²SCAN-D4": 7.77, "B2GP-PLYP-D3(BJ)": 8.0, "CCSD(T)": 8.15}, {"member": "e⁻ + WMe5 → WMe4⁺ + CH3 + 2 e⁻", "ωB97M-V": 8.3, "PBE0-D3(BJ)": 8.2, "r²SCAN-D4": 8.06, "B2GP-PLYP-D3(BJ)": 8.3, "CCSD(T)": 8.47}], "agreement": {"margin": 0.05, "all methods": {"on_each_member's_sign": {"agree": 3, "disagree": 0}, "on_each_pair's_order": {"agree": 2, "disagree": 0, "too_close_to_tell": 1}}, "PBE0-D3(BJ) against ωB97M-V": {"on_each_member's_sign": {"agree": 3, "disagree": 0}, "on_each_pair's_order": {"agree": 2, "disagree": 0, "too_close_to_tell": 1}, "mean_difference": -0.127, "mean_absolute_difference_as_percent_of_the_mean_size": 1.6, "mean_absolute_difference_in_changes_between_members_as_percent_of_their_mean_size": 20.8}, "r²SCAN-D4 against ωB97M-V": {"on_each_member's_sign": {"agree": 3, "disagree": 0}, "on_each_pair's_order": {"agree": 2, "disagree": 0, "too_close_to_tell": 1}, "mean_difference": -0.26, "mean_absolute_difference_as_percent_of_the_mean_size": 3.2, "mean_absolute_difference_in_changes_between_members_as_percent_of_their_mean_size": 20.8}, "B2GP-PLYP-D3(BJ) against ωB97M-V": {"on_each_member's_sign": {"agree": 3, "disagree": 0}, "on_each_pair's_order": {"agree": 2, "disagree": 0, "too_close_to_tell": 1}, "mean_difference": -0.0333, "mean_absolute_difference_as_percent_of_the_mean_size": 0.4, "mean_absolute_difference_in_changes_between_members_as_percent_of_their_mean_size": 25.0}, "CCSD(T) against ωB97M-V": {"on_each_member's_sign": {"agree": 3, "disagree": 0}, "on_each_pair's_order": {"agree": 2, "disagree": 0, "too_close_to_tell": 1}, "mean_difference": 0.127, "mean_absolute_difference_as_percent_of_the_mean_size": 1.6, "mean_absolute_difference_in_changes_between_members_as_percent_of_their_mean_size": 33.3}}}, {"quantity": "the threshold at 0 K of dissociative attachment, with the electron on what remains, in eV", "methods_and_checks": ["A threshold is the least energy that an electron has to bring for the parts at rest, with no barrier or resonance calculated, and a negative one means that the step gives out energy. Single points in PySCF, in a triple-zeta basis with diffuse functions (quadruple zeta for CCSD(T)), on ωB97X-D3(BJ) structures, with a shared spin–orbit shift and, unless the value is vertical, zero-point energy. A member may never have been made. Each ion has the lowest form that any start reached. Other isomers weren't searched for, and may lie lower. Thresholds of attachment aren't checked against measurements."], "members": [{"member": "e⁻ + NbMe5 → NbMe4⁻ + CH3", "ωB97M-V": 1.12, "PBE0-D3(BJ)": 1.17, "r²SCAN-D4": 1.17, "B2GP-PLYP-D3(BJ)": 1.29, "CCSD(T)": 1.23}, {"member": "e⁻ + TaMe5 → TaMe4⁻ + CH3", "ωB97M-V": 2.17, "PBE0-D3(BJ)": 2.18, "r²SCAN-D4": 2.11, "B2GP-PLYP-D3(BJ)": 2.3, "CCSD(T)": 2.17}, {"member": "e⁻ + WMe5 → WMe4⁻ + CH3", "ωB97M-V": 1.55, "PBE0-D3(BJ)": 1.71, "r²SCAN-D4": 1.63, "B2GP-PLYP-D3(BJ)": 1.64, "CCSD(T)": 1.48}], "agreement": {"margin": 0.05, "all methods": {"on_each_member's_sign": {"agree": 3, "disagree": 0}, "on_each_pair's_order": {"agree": 3, "disagree": 0}}, "PBE0-D3(BJ) against ωB97M-V": {"on_each_member's_sign": {"agree": 3, "disagree": 0}, "on_each_pair's_order": {"agree": 3, "disagree": 0}, "mean_difference": 0.0733, "mean_absolute_difference_as_percent_of_the_mean_size": 4.5, "mean_absolute_difference_in_changes_between_members_as_percent_of_their_mean_size": 14.3}, "r²SCAN-D4 against ωB97M-V": {"on_each_member's_sign": {"agree": 3, "disagree": 0}, "on_each_pair's_order": {"agree": 3, "disagree": 0}, "mean_difference": 0.0233, "mean_absolute_difference_as_percent_of_the_mean_size": 3.9, "mean_absolute_difference_in_changes_between_members_as_percent_of_their_mean_size": 13.3}, "B2GP-PLYP-D3(BJ) against ωB97M-V": {"on_each_member's_sign": {"agree": 3, "disagree": 0}, "on_each_pair's_order": {"agree": 3, "disagree": 0}, "mean_difference": 0.13, "mean_absolute_difference_as_percent_of_the_mean_size": 8.1, "mean_absolute_difference_in_changes_between_members_as_percent_of_their_mean_size": 7.6}, "CCSD(T) against ωB97M-V": {"on_each_member's_sign": {"agree": 3, "disagree": 0}, "on_each_pair's_order": {"agree": 3, "disagree": 0}, "mean_difference": 0.0133, "mean_absolute_difference_as_percent_of_the_mean_size": 3.7, "mean_absolute_difference_in_changes_between_members_as_percent_of_their_mean_size": 17.1}}}]}